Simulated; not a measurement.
{"formula": "La2FeRu3", "space_group": "R-3m", "property": "magnetic ground state among collinear orders", "method": {"name": "r²SCAN", "program": "dft", "known_error": "On metals of V to Ni other than oxides and halides in our tests, it told rightly whether a magnet has a net moment or is an antiferromagnet in 82 of 96, made strong magnets' net moments 14% too large on average, and gave moments to 13 of 22 that have no magnetic order. Its competing phases and elements may have used any of our builds. Put on one zero, their energies agreed within 0.13 meV per atom in nine of ten, but about one magnetic run in fifty ended in another state."}, "notes": ["The moments are spins alone, and a site's is that within a sphere whose radius is about 0.4 of its atom's shortest bond.", "Moments that are too large can reverse the polarisation's sign, as they do in iron.", "r²SCAN puts the magnetic metals Cr, Fe and Co too low in energy beside many of their compounds, so one that has been made can seem unstable, most of all where that element is among its competing phases.", "In our tests r²SCAN made most magnetic metals' net moments too large, a few by over half. A weak moment can be several times too large, and even a large one may not be real."], "caution": "Some of these results are doubtful; see the notes after them.", "structure": {"cell": {"a": 5.58, "c": 12.442}, "sites": [["La", "6c", 0, 0, 0.3727], ["Fe", "3a", 0, 0, 0], ["Ru", "9d", 0.5, 0, 0.5]], "relaxed_in": "r²SCAN", "starting_structure": "a guess, made by putting other elements into another crystal's structure, and relaxing or resizing it with learned potentials"}, "values": {"magnetic_order": "ferromagnetic", "kind_of_order_is_decided_in_this_method": true, "net_moment_μB_per_formula_unit": 4.0, "magnetisation_T": 0.42, "site_moments_μB": {"La": -0.12, "Fe": 2.89, "Ru": 0.55}, "spin_polarisation_at_fermi_level_percent": -20, "list_of_orders": [{"order": "parallel spins", "energy_meV_per_magnetic_atom": 0}, {"order": "spins opposed in 1/3 of the Fe–Fe pairs at 5.25 Å", "energy_meV_per_magnetic_atom": 20}, {"order": "spins opposed in 1/6 of the Fe–Fe pairs at 5.25 Å", "energy_meV_per_magnetic_atom": 26}, {"order": "spins opposed in 2/3 of the Fe–Fe pairs at 5.25 Å", "energy_meV_per_magnetic_atom": 32}, {"order": "spins opposed in all of the Fe–Fe pairs at 5.25 Å", "energy_meV_per_magnetic_atom": 59}]}, "ground_state": {"method": "r²SCAN", "program": "dft", "energy_above_hull_meV_per_atom": 63}, "notes_on_the_results": {"notes": ["By their coarse meshes of k-points, the list's energies can be several meV off.", "The polarisation is averaged over about 0.1 eV, and is negative since it favours the minority spin.", "This is the lowest state found from seven collinear starts. The list's distances and energies, per Fe, are from rougher runs with fewer k-points, on the structure relaxed from parallel spins. With the two compared states relaxed and with the full k-points, the best other state lies 9.7 meV per Fe higher. The list leaves out the state without moments, which lies at +1233.", "The best other state, which lay at +20 meV per Fe in the rougher runs, has relaxed into a structure that differs from the ground state's by a strain of up to 2.4%. A start with parallel spins that is relaxed from there reaches no clearly lower form."]}}